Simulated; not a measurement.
{"formula": "AgCuS", "space_group": "Pnma", "property": "point defect", "of": {"defect": "Mg on Cu's site"}, "method": {"name": "r²SCAN supercell at one k-point, searched from several starting structures in PBEsol, corrected for its size, and set against HSE06's band edges", "program": "VASP 6.6.1, with our DFT code for the band edges and the permittivity, and pydefect 0.10.1 for the correction"}, "notes": ["Charges from +1 to −1 were calculated, in a supercell of 48 atoms whose images lie 10.3 Å apart. There, at one mean-value k-point, away from Γ, VASP relaxed eleven defect structures with PBEsol, and then, with r²SCAN, the best at each charge that the defect held. A relaxation stops, often at its first step in the second functional, once it is predicted to gain under 4 meV more in the first or 8 meV in the second, and that gain is counted. One that runs out of steps may have up to 50 meV left. The size correction (after Kumagai and Oba) uses a static permittivity of 12 to 22 by axis.", "Aligned by the mean electrostatic potential, HSE06's valence-band top lies 0.68 eV below r²SCAN's, and its conduction-band bottom 0.12 eV below r²SCAN's, whose gap is 0.66 eV with the supercell's settings. Unless it is said below, a deep level stays put while those edges move, so its depth changes by that edge's shift.", "This Mg has its usual valence at a charge of +1, so at −1 the last electrons may be trapped on the host's atoms beside it, or lie in its own 3s shell. Only the nearest neighbours are listed, so longer bonds may be left out.", "The remaining notes are on the crystal's structure and ground state.", "A measured crystal that otherwise matches it is reported with a distortion to a lower symmetry, which the calculated one lacks.", "r²SCAN puts Cu's and Ag's filled d levels too high, so such a compound's gap is typically 0.6 to 1.1 eV too narrow, and can close."], "caution": "Some of these results are doubtful; see the notes after them.", "structure": {"cell": {"a": 8.156, "b": 3.98, "c": 6.577}, "sites": [["Ag", "4c", 0.0127, 0.25, 0.1787], ["Cu", "4c", 0.24, 0.25, 0.8015], ["S", "4c", 0.2268, 0.25, 0.4519]], "relaxed_in": "r²SCAN", "starting_structure": "a measured one from the Crystallography Open Database"}, "values": {"host_band_gap_eV": 1.22, "stable_charges": [1, -1], "further_charges_may_be_stable": true, "transition_levels": [{"charges": "+1/-1", "above_valence_band_eV": 1.08, "below_conduction_band_eV": 0.14}], "formation_energy_with_fermi_level_at_valence_band_top_eV": {"+1": 0.94, "-1": 3.11}, "formation_energy_with_fermi_level_in_mid_gap_eV": 1.55, "growth_for_these_energies": {"favours_the_defect": "most", "chemical_potentials_from_elements_at_0_K_eV": {"Mg": -2.93, "Cu": -0.17}, "in_equilibrium_with": ["the phases into which the crystal would decompose, in its place", "solid CuS from our own calculations", "solid MgS from the Materials Project"]}}, "ground_state": {"method": "r²SCAN", "program": "our DFT code", "energy_above_hull_meV_per_atom": 17, "magnetic_order": "none"}, "notes_on_the_results": {"notes": ["The level (+1/−1) takes more than one electron at once, but there the charge 0 lies 0.04 eV higher by a hydrogen-like estimate, so near that a negative U isn't shown.", "At a charge of +1, it has 3 S at 2.36 Å, where Cu had 3 S at 2.24 to 2.30 Å, and lies 0.3 Å off the site. At a charge of −1, it has 3 S at 2.46 Å, 3 Ag at 2.77 to 2.95 Å and 1 Cu at 2.85 Å, where Cu had 3 S at 2.24 to 2.30 Å and 2 Ag at 2.95 Å, and lies 0.7 Å off the site.", "These energies put the crystal 17 meV per atom above its competing phases of other formulas, which is within the functional's error, so it is taken as level with them, which narrows the chemical potentials' range or fixes them.", "At a charge of −1 at least one starting structure didn't settle, or rearranged the whole cell, and is left out.", "The remaining notes are on the crystal's structure and ground state.", "The crystal's relaxation began in space group Pmc2_1 with 12 atoms in the primitive cell, and ended within 0.03 Å of the higher symmetry of space group Pnma."], "on_the_method": {"known_error": "Twenty donors' levels were 0.15 eV from measured ones on average, but the seven deeper than 0.1 eV were 0.4 off and the worst 1.4; formation energies were 0.5 eV off for Schottky and Frenkel pairs, nearly all in halides, and a like calculation of neutral oxygen vacancies was 0.8 eV off."}}, "run_times": {"this_property": ["Our DFT code, r²SCAN single point (12 atoms, 54 k-points): 10 s on 4 vCPUs (AMD EPYC).", "Our DFT code, HSE06 single point with band energies (12 atoms, 72 k-points, bands at 2 k-points): 2.3 min on 16 vCPUs (AMD EPYC).", "Our DFT code, r²SCAN single point with band energies (12 atoms, 108 k-points, bands at 4 k-points): 13 s on 4 vCPUs (AMD EPYC).", "Our DFT code, r²SCAN DFPT Γ-point phonons, permittivity and Born charges with their ground state (12 atoms, 200 k-points, further k-points of its own for the field's response): 2.1 min on 16 vCPUs (AMD EPYC).", "pydefect, finite-size charge corrections, 10 runs: 3 to 4 s each on 4 vCPUs (AMD EPYC), summing to 37 s.", "Its runs, timed or not, include those on the perfect crystal, and any on an element, but not those behind its hull of competing phases."]}}